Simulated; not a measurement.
{"formula": "LaGaTe2", "space_group": "P2_1/m", "property": "point defect", "of": {"defect": "Te vacancy", "site": ["Te", "2e", 0.7241, 0.25, 0.9306]}, "method": {"name": "DD-RSH-CAM supercell at one k-point, with the atoms held where r²SCAN+rVV10 left them after a search in PBEsol, and corrected for its size", "program": "VASP 6.6.1, with our DFT code for the band gap and the permittivities, and pydefect 0.10.1 for the correction", "known_error": "Seven anion vacancies' levels were 0.2 eV from measured ones on average."}, "notes": ["Charges from +2 to −4 were calculated, in a supercell of 48 atoms whose images lie 11.0 Å apart. There, at one mean-value k-point, away from Γ, VASP relaxed 22 defect structures with PBEsol, and then, with r²SCAN+rVV10, the best at each charge that the defect held. A relaxation stops, often at its first step in the second functional, once it is predicted to gain under 4 meV more in the first or 8 meV in the second, and that gain is counted. One that runs out of steps may have up to 50 meV left. The size correction (after Kumagai and Oba) uses a static permittivity of 20 to 39 by axis. Of two sites it is on the one that is lowest at a charge of 0, by 0.15 eV in PBEsol. Its other charges were started only there, and on another site its levels may differ.", "VASP then ran DD-RSH-CAM on seven of the defect's structures and on the perfect cell, with the atoms held. Those are the states that were stable in r²SCAN or might become so, and the hybrid hasn't tested any other charge. The valence-band top is the perfect cell's highest level, moved by r²SCAN's step from its k-point to the true top, and the gap of 1.4 eV is DD-RSH-CAM's by our DFT code. These values leave out spin–orbit coupling, which narrows the ground state's gap by 0.06 eV. DD-RSH-CAM's share of exact exchange falls from 100% at short range to 7% at long range, which is the inverse of the crystal's electronic permittivity, and is half way between at 0.4 Å.", "The remaining notes are on the crystal's structure and ground state.", "The gap in r²SCAN+rVV10 is typically 20 to 30% too narrow, by our tests."], "caution": "Some of these results are doubtful; see the notes after them.", "values": {"host_band_gap_eV": 1.37, "stable_charges": [2, 1, 0, -2, -3], "transition_levels": [{"charges": "+2/+1", "above_valence_band_eV": 0.66, "below_conduction_band_eV": 0.71}, {"charges": "+1/0", "above_valence_band_eV": 0.66, "below_conduction_band_eV": 0.71}, {"charges": "0/-2", "above_valence_band_eV": 1.07, "below_conduction_band_eV": 0.3}, {"charges": "-2/-3", "above_valence_band_eV": 1.15, "below_conduction_band_eV": 0.22}]}, "structure": {"cell": {"a": 6.293, "b": 4.503, "c": 8.839, "beta": 110.32}, "sites": [["La", "2e", 0.1359, 0.25, 0.2919], ["Ga", "2e", 0.2663, 0.25, 0.8125], ["Te", "2e", 0.7043, 0.25, 0.4207], ["Te", "2e", 0.7241, 0.25, 0.9306]], "relaxed_in": "r²SCAN+rVV10", "starting_structure": "a calculated one from the Alexandria database"}, "ground_state": {"method": "r²SCAN+rVV10", "program": "our DFT code", "energy_above_hull_meV_per_atom": 23, "magnetic_order": "none"}, "notes_on_the_results": {"notes": ["As the Fermi level rises through the gap, the defect's charge goes from +2 to +1, then 0, then −2, then −3. (+2/+1) lies 0.66 eV above the valence-band top and 0.71 eV below the conduction-band bottom. (+1/0) lies 0.66 eV above the valence-band top and 0.71 eV below the conduction-band bottom. (0/−2) lies 1.07 eV above the valence-band top and 0.30 eV below the conduction-band bottom. It takes more than one electron at once (negative U), and there the charge −1 lies 0.11 eV higher. (−2/−3) lies 1.15 eV above the valence-band top and 0.22 eV below the conduction-band bottom.", "Counting from the valence-band top, the study from r²SCAN+rVV10's energies, in HSE06's gap of 1.5 eV, has (+2/+1) at 0.70 eV; (+1/0) at 0.72 eV; (0/−1) at 0.97 eV; (−1/−2) at 0.99 eV; (−2/−3) at 1.15 eV. That puts (+2/+1) 0.82 eV, (+1/0) 0.80 eV, (0/−1) 0.55 eV, (−1/−2) 0.53 eV and (−2/−3) 0.37 eV below HSE06's conduction-band bottom.", "At a charge of 0, its 3 nearest Ga (at first 2.70 to 3.18 Å away) move about 0.45 Å inwards. At a charge of +1, with one unpaired electron, its 3 nearest Ga (at first 2.70 to 3.18 Å away) move by up to 0.8 Å inwards. At a charge of −2, with two unpaired electrons and 36% of the atoms' spin on one Ga, one Ga atom nearby moves 3.1 Å, into the empty site, and then has 2 Ga at 2.57 to 2.71 Å. At a charge of +2, one Ga atom nearby moves 1.4 Å towards the site, and then has 4 Te at 3.08 to 3.41 Å and 2 Ga at 3.36 to 3.48 Å. At a charge of −3, with one unpaired electron and 65% of the atoms' spin on one Ga and one La, one Ga atom nearby moves 3.2 Å, into the empty site, and then has 2 Ga at 2.58 to 2.65 Å and 2 La at 3.10 Å.", "Much of the conduction-band bottom lies on La, whose 4f levels r²SCAN+rVV10 misplaces, so the defect's levels are less sure than usual. That near the conduction-band bottom, and at so high a charge, (0/−2) and (−2/−3) may not lie in the gap at all, given the error of the correction for the cell's size.", "Each charge's spin was chosen at a k-point that splits degenerate levels, and in PBEsol unless another came close there, so a higher one may be the true one. At a charge of −3 it has in effect become Ga on Te's site beside a vacancy of Ga. No barrier to that change was calculated, so a plain vacancy may persist, with other levels. Only the nearest neighbours are listed, so longer bonds may be left out.", "In r²SCAN another spin lay about as low at a charge of −1 and −2. The hybrid wasn't run with that spin, so such a charge may be more stable than it seems here.", "The charge +1 is stable by only 0.01 eV, which is within this method's error, so it may not be stable at all."]}, "run_times": {"this_property": ["Our DFT code, r²SCAN DFPT permittivity and Born charges with their ground state (8 atoms, 96 k-points, 288-point k-mesh for the density and further k-points of its own for the field's response): 7.1 min on 4 vCPUs (Intel Xeon 6975P-C).", "Our DFT code, RPA@r²SCAN dielectric matrix at one q-point with its ground state (8 atoms, 2 k-points, 980 empty bands, 150 eV screening cutoff): 11 s on 16 vCPUs (AMD EPYC).", "Our DFT code, DD-RSH-CAM single point (8 atoms, 72 k-points): 78 s on 16 vCPUs (AMD EPYC).", "Our DFT code, DD-RSH-CAM's screened stand-in single point with band energies (8 atoms, 72 k-points, bands at 6 k-points): 7.8 min on 16 vCPUs (Intel Xeon).", "Our DFT code, r²SCAN single point, 2 runs (8 atoms): 6 s (36 k-points) and 18 s (160 k-points) on 4 vCPUs (Intel Xeon).", "Our DFT code, r²SCAN single point with band energies, 4 runs (8 atoms, 36 k-points): from 8 s (bands at 20 k-points) to 18 s (bands at 110 k-points) on 4 vCPUs, summing to 52 s.", "Our DFT code, r²SCAN single point with band energies (8 atoms, 36 k-points, bands at 46 k-points): 5 s on 16 vCPUs (AMD EPYC).", "Our DFT code, HSE06 single point with band energies (8 atoms, 72 k-points, bands at 6 k-points): 4.0 min on 16 vCPUs (Intel Xeon).", "Our DFT code, r²SCAN single point with band energies (8 atoms, 96 k-points, bands at 4 k-points): 7 s on 4 vCPUs (AMD EPYC 9R45).", "Our DFT code, r²SCAN DFPT Γ-point phonons, permittivity and Born charges with their ground state (8 atoms, 96 k-points, 288-point k-mesh for the density and further k-points of its own for the field's response): 99 s on 16 vCPUs (AMD EPYC).", "pydefect, finite-size charge corrections, 31 runs: 2 to 4 s each on 4 vCPUs, summing to 79 s.", "Its runs, timed or not, include those on the perfect crystal, and the semilocal search for the defect's structures."]}}